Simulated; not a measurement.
{"formula": "K2ZnPo2", "space_group": "Ibam", "property": "orbital make-up of the electronic states", "method": {"name": "r²SCAN+rVV10, with Löwdin's projections of the states", "program": "our DFT code", "known_error": "In our tests on 61 crystals, our DFT code and VASP agreed within 0.05 eV on a centre and 1 point on a share nine times in ten, but another choice of orbitals often changes a share by 10 to 60% of itself, and typically moves a centre by 0.1 eV, or by 0.3 for an early metal's d and 0.7 for a metal's p."}, "notes": ["Our DFT code projects the states on free atoms' orbitals, made orthogonal by Löwdin's method, and our own script averages over energy, so counts and shares are approximate.", "A shell's centre is the mean energy of the middle 80% of its filled states, over all its element's atoms, and its marks are the means around their 10% and 90% points. Its count includes its share of the bonds, so a formally empty shell has one too.", "In our tests against measurement (in arXiv:1505.05245 and arXiv:2007.11150), r²SCAN put the d states of Zn and Cd 1.6 to 3.2 eV too high.", "Energies are from the valence-band top, and states are counted down to −17 eV. A shell may have gaps between its marks, so its centre is a mean and needn't be a level. Weight in a distant band can pull a mark far out, and the centre too.", "The shares of the highest filled and the lowest empty state are means over any states that are degenerate with them. Those within 0.3 eV can differ, since a flatter band nearby can outweigh that state.", "These states are calculated without spin–orbit coupling, which would split Po 6p.", "The remaining notes are on the crystal's structure and ground state.", "Nearly all the compounds of Po from which the hull is built are copies of like elements' compounds, so a missing competing phase is likelier than usual.", "Without spin–orbit coupling, the gap in r²SCAN+rVV10 of a compound of Pb, Bi or Po can be far wider than the real one, as it is in PbTe and Bi₂Te₃.", "With spin–orbit coupling a gap in r²SCAN+rVV10 is usually too narrow, so it needn't be nearer the real one than the gap without."], "caution": "Some of these results are doubtful; see the notes after them.", "structure": {"cell": {"a": 7.366, "b": 14.282, "c": 7.067}, "sites": [["K", "8j", 0.1871, 0.3615, 0], ["Zn", "4a", 0, 0, 0.25], ["Po", "8j", 0.1973, 0.1101, 0]], "relaxed_in": "r²SCAN+rVV10", "starting_structure": "a guess, made by putting other elements into another crystal's structure, with its cell estimated from like compounds, by learned potentials and a fit to DFT's volumes"}, "values": {"filled_shells": {"K 3p": {"electrons_per_atom": 6.0, "centre_eV": -13.96, "lower_mark_eV": -14.0, "upper_mark_eV": -13.9}, "Zn 3d": {"electrons_per_atom": 10.0, "centre_eV": -6.62, "lower_mark_eV": -6.7, "upper_mark_eV": -6.5}, "Po 6p": {"electrons_per_atom": 5.2, "centre_eV": -1.23, "lower_mark_eV": -3.4, "upper_mark_eV": -0.3}}, "shares_within_0.3_eV_of_the_valence_band_top_percent": {"Po 6p": 96, "Zn 3d": 1, "the rest": 3}, "shares_within_0.3_eV_of_the_conduction_band_bottom_percent": {"Po 6p": 24, "the rest": 76}, "shares_of_the_highest_filled_state_percent": {"Po 6p": 96, "Zn 3d": 2, "the rest": 2}, "shares_of_the_lowest_empty_state_percent": {"Po 6p": 8, "the rest": 92}}, "ground_state": {"method": "r²SCAN+rVV10", "program": "our DFT code", "energy_above_hull_meV_per_atom": 0, "magnetic_order": "none"}, "notes_on_the_results": {"notes": ["The highest energy at which K 3p holds most of the states is −13.90 eV, and the next band begins 1.55 eV above that.", "The rest of the states lies in shells that aren't named, such as most elements' outer s, or in no orbital, as between the atoms. At the conduction-band bottom it is so large that the named shells are a poor description. Most metals' empty p shells aren't projected on, so their neighbours' counts and shares take in part of that weight."]}, "run_times": {"this_property": ["Our DFT code, r²SCAN+rVV10 single point with density of states (10 atoms, 4×4×4 k-mesh, 9×9×9 k-mesh for the density of states): 33 s on 16 vCPUs (AMD EPYC)."]}}